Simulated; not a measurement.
{"formula": "CuAlS2", "space_group": "I-42d", "property": "phonon-limited carrier mobility", "of": {"carriers": "holes"}, "method": {"name": "Iterated Boltzmann equation with all phonons and electron–phonon matrix elements in PBEsol at the structure given, dipoles and quadrupoles included, on bands that our own script fitted to HSE06's, with spin–orbit coupling in the bands but not in the permittivities", "program": "ABINIT 10.8.3, and our DFT code for HSE06's bands", "known_error": "It leaves out defects, dopants and two-phonon scattering, and in our tests on ten mobilities it gave 0.7 to 3.2 times the measured value, and typically 1.7 times."}, "notes": ["The conductivity mass is the harmonic mean over three axes.", "Values without an axis are means over directions.", "The acoustic phonons' share is that of the resistivity's mean over directions, on the coarser mesh of wavevectors.", "The remaining notes are on the crystal's structure and ground state.", "r²SCAN puts Cu's and Ag's filled d levels too high, so such a compound's gap is typically 0.6 to 1.1 eV too narrow, and can close."], "caution": "Some of these results are doubtful; see the notes after them.", "structure": {"cell": {"a": 5.294, "c": 10.478}, "sites": [["Cu", "4a", 0, 0, 0], ["Al", "4b", 0, 0, 0.5], ["S", "8d", 0.2568, 0.25, 0.125]], "relaxed_in": "r²SCAN", "starting_structure": "a measured one from the Crystallography Open Database"}, "values": {"drift_mobility_300K_cm2_per_V_s": 57, "drift_mobility_by_axis_300K_cm2_per_V_s": {"a": 46, "c": 79}, "weighted_mobility_300K_cm2_per_V_s": 73, "diffusion_coefficient_300K_cm2_per_s": 1.5, "momentum_relaxation_time_300K_fs": 42, "acoustic_branches_share_of_resistance_to_nearest_5_percent": 5, "conductivity_mass_300K_in_electron_masses": 1.3, "conductivity_mass_by_axis_300K_in_electron_masses": {"a": 1.7, "c": 0.88}, "density_of_states_mass_of_all_valleys_300K_in_electron_masses": 1.2, "effective_density_of_states_300K_1e19_per_cm3": 3.2, "modelled_seebeck_coefficient_at_1e18_per_cm3_300K_microvolt_per_K": 480, "modelled_highest_power_factor_300K_microwatt_per_cm_K2": 9.5, "electronic_permittivity": 5.6, "static_permittivity": 7.5, "highest_phonon_energy_meV": 61}, "measured": ["The measured static permittivity is 7.78, a mean over directions (quoted by Petousis et al., Scientific Data, 2017).", "A static permittivity can change greatly with temperature where a phonon is soft."], "ground_state": {"method": "r²SCAN", "program": "our DFT code", "energy_above_hull_meV_per_atom": 0, "magnetic_order": "none"}, "notes_on_the_results": {"notes": ["The holes lie in one valley at Γ.", "The permittivities are PBEsol's, with its gap widened by 1.50 eV, as much as HSE06 widens it between PBEsol's edges. 1/ε∞ − 1/ε₀, together with the polar phonons' energy, sets how strongly those of long wavelength scatter. At shorter wavelengths the scattering keeps more of PBEsol's own screening.", "The Seebeck coefficient and the power factor are from a model with these carriers alone, in which the conductivity is a power of the energy, fitted to the Boltzmann equation's solution. The power factor is the highest within the doping that the model covers, at about 4 × 10¹⁹ per cm³. The model leaves out scattering by dopants, screening by their carriers, and phonon drag. In our tests on 19 samples of seven crystals, within the doping that it covers, it gave 0.3 to 1.4 times the measured Seebeck coefficients, and typically 0.8 times. It gave 1.2 to 6 times four measured power factors. Whether a crystal with so wide a gap can be doped that far isn't calculated. With a third as many wavevectors the power factor is 19% higher.", "With PBEsol's own bands (conductivity mass 1.4 mₑ) and electronic permittivity (6.8), the mobility would be about the same. With a third as many wavevectors for the carriers, the mobility changes by under 2%. That is for the mean. The coarser mesh gives 47 in the basal plane and 77 along c."]}, "run_times": {"this_property": ["ABINIT, PBEsol search for band valleys with its ground state (8 atoms, bands with spin–orbit coupling): 34 min on 32 vCPUs (AMD EPYC).", "ABINIT, PBEsol DFPT electron–phonon coupling with its ground state and iterative Boltzmann mobilities (8 atoms, 3×3×3 q-mesh, k-meshes up to 24×24×24 near the band edge, bands with spin–orbit coupling): 2.4 h on 60 vCPUs (AMD EPYC)."]}}